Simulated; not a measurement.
{"formula": "Mg2GaSbO6", "space_group": "R3", "property": "infrared spectrum", "method": {"name": "r²SCAN, from the harmonic vibrations at Γ and the Born charges", "program": "dft", "known_error": "In our tests of r²SCAN on 200 measured infrared and Raman lines of 41 crystals, half of the frequencies were within 1.6% and nine in ten within 7%, soft ones worst, but no intensity was compared with a measurement."}, "notes": ["By symmetry, the optical modes are 9A + 9E, seen in both Raman and infrared spectra.", "Only a few kinds of bond are examined in naming a mode's motion, so it may also stretch others.", "The lines are at their harmonic, transverse frequencies. Stability away from Γ wasn't calculated. Intensities are areas, averaged over directions and for a mole of the formula as it's written. A relative one has the largest as 100. Brackets give the direction of the field that is absorbed. Only the main shares of the kinetic energy are given.", "The values leave out spin–orbit coupling.", "The remaining notes are on the crystal's structure and ground state.", "The gap in r²SCAN is typically 20 to 30% too narrow, by our tests."], "caution": "Some of these results are doubtful; see the notes after them.", "values": {"infrared_active_lines": 18, "strongest_line_cm-1": 501, "its_intensity_km_per_mol": 1462, "total_intensity_km_per_mol": 6874, "highest_polar_longitudinal_frequency_cm-1": 753, "lines": [{"frequency_cm-1": 200, "symmetry": "A (∥ c)", "relative_intensity": 11, "raman_active": true, "kinetic_energy": "Ga 56%, Mg 22%, Sb 16%"}, {"frequency_cm-1": 235, "symmetry": "E (⊥ c)", "relative_intensity": 15, "raman_active": true, "kinetic_energy": "Ga 64%, Sb 21%"}, {"frequency_cm-1": 263, "symmetry": "A (∥ c)", "relative_intensity": 28, "raman_active": true, "kinetic_energy": "Mg 35%, O 32%, Sb 20%"}, {"frequency_cm-1": 294, "symmetry": "E (⊥ c)", "relative_intensity": 6, "raman_active": true, "kinetic_energy": "O 61%, Mg 29%"}, {"frequency_cm-1": 306, "symmetry": "E (⊥ c)", "relative_intensity": 17, "raman_active": true, "kinetic_energy": "O 68%, Mg 21%"}, {"frequency_cm-1": 313, "symmetry": "A (∥ c)", "relative_intensity": 50, "raman_active": true, "kinetic_energy": "Mg 58%, O 41%"}, {"frequency_cm-1": 333, "symmetry": "E (⊥ c)", "relative_intensity": 14, "raman_active": true, "kinetic_energy": "O 56%, Mg 31%"}, {"frequency_cm-1": 382, "symmetry": "E (⊥ c)", "relative_intensity": 33, "raman_active": true, "kinetic_energy": "Mg 56%, O 34%"}, {"frequency_cm-1": 396, "symmetry": "A (∥ c)", "relative_intensity": 1, "raman_active": true, "kinetic_energy": "Mg 57%, Sb 22%"}, {"frequency_cm-1": 438, "symmetry": "A (∥ c)", "relative_intensity": 0, "raman_active": true, "kinetic_energy": "O 98%"}, {"frequency_cm-1": 443, "symmetry": "E (⊥ c)", "relative_intensity": 88, "raman_active": true, "kinetic_energy": "O 64%, Mg 33%"}, {"frequency_cm-1": 463, "symmetry": "A (∥ c)", "relative_intensity": 26, "raman_active": true, "kinetic_energy": "O 89%"}, {"frequency_cm-1": 501, "symmetry": "E (⊥ c)", "relative_intensity": 100, "raman_active": true, "kinetic_energy": "O 85%"}, {"frequency_cm-1": 535, "symmetry": "A (∥ c)", "relative_intensity": 2, "raman_active": true, "kinetic_energy": "O 97%"}, {"frequency_cm-1": 553, "symmetry": "E (⊥ c)", "relative_intensity": 10, "raman_active": true, "kinetic_energy": "O 97%"}, {"frequency_cm-1": 613, "symmetry": "A (∥ c)", "relative_intensity": 41, "raman_active": true, "kinetic_energy": "O 95%", "motion": "stretches Sb–O"}, {"frequency_cm-1": 670, "symmetry": "E (⊥ c)", "relative_intensity": 29, "raman_active": true, "kinetic_energy": "O 96%", "motion": "stretches Sb–O"}, {"frequency_cm-1": 718, "symmetry": "A (∥ c)", "relative_intensity": 0, "raman_active": true, "kinetic_energy": "O 100%", "motion": "stretches Sb–O and Ga–O"}]}, "structure": {"cell": {"a": 5.124, "c": 13.675}, "sites": [["Mg", "3a", 0, 0, 0], ["Mg", "3a", 0, 0, 0.497], ["Ga", "3a", 0, 0, 0.2114], ["Sb", "3a", 0, 0, 0.7055], ["O", "9b", 0.0425, 0.6858, 0.2749], ["O", "9b", 0.0426, 0.3545, 0.7745]], "relaxed_in": "r²SCAN", "starting_structure": "a calculated one, made by putting other elements into a structure from the Materials Project or the Crystallography Open Database and relaxing it with the learned potential PET-OMat"}, "ground_state": {"method": "r²SCAN", "program": "dft", "energy_above_hull_meV_per_atom": 28, "magnetic_order": "none"}, "notes_on_the_results": {"notes": ["The second strongest line, at 443 cm⁻¹, is 88% as strong as the strongest, so a small error could make them change places.", "The Born charges, as means over directions and each element's atoms, are 2.05 for Mg, 3.52 for Ga, 4.60 for Sb and −2.04 for O. A line's dipole needn't follow from the mean Born charges, since their principal values run from −2.72 to −1.55 for O."]}, "run_times": {"this_property": ["r²SCAN DFPT Γ-point phonons, permittivity and Born charges with their ground state (10 atoms, 98 k-points, further k-points of its own for the field's response): 32 s on 4 vCPUs (AMD EPYC 9R45)."]}}